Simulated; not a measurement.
{"material": "amorphous Si₈₆B₇Zn₇ oxide", "nominal_atomic_percent": {"B": 2.42, "O": 65.46, "Si": 29.71, "Zn": 2.42}, "how_its_cells_were_made": "The learned potential PET-MAD-S 1.6 cooled 6 melts of about 100 atoms (starting temperature 4400 to 4500 K) at 120 K/ps, with its pressure corrected to DFT's, to 45% of their starting temperature, and then to 300 K in a few ps. VASP, in r²SCAN+rVV10 without spin, then relaxed each glass's atoms and volume at 0 K. Springs kept the hot anions from pairing. So fast a quench leaves more disorder than a real glass has, and the composition may really crystallise or unmix.", "caution": "Some of these results are doubtful; see the notes after them.", "cells": 6, "density": {"method": "The volume that VASP's r²SCAN+rVV10 gave after the learned potential's quench.", "known_error": "It was 4% from the measured density (root mean square) in 45 oxide glasses and dense films.", "caution": "Some of these results are doubtful; see the notes after them.", "g_per_cm3": 2.4, "notes_on_the_results": {"caution": ["In cell 3, 10% of the volume lies over 2.2 Å from any atom, where another cell of this glass has 3%. Such holes can put the density, the conductivity and the dielectric constants far under a dense film's."]}}, "thermal_conductivity": {"method": "Calculated by the harmonic theory of Allen and Feldman, in r²SCAN+rVV10 without spin, by our plane-wave PAW DFT code. That relaxed each cell's atoms again at its volume, to 0.003 eV/Å, and found its force constants by perturbation theory, at 500 eV and Γ. They were interpolated to 4×4×4 wavevectors, with the long-ranged forces of the Born charges. A mode's diffusivity sums its couplings to the others by the heat flux, and we gave that sum's delta function a Gaussian's standard deviation of 1.5 meV, which is four spacings of the lower half of the modes. The modes have Bose–Einstein statistics, and the structure is frozen at every temperature. Anharmonicity, the long free paths of sound waves, any electrons' heat and a film's interfaces are left out.", "known_error": "It usually reads low, and it failed its check on films. For about 55 bulk oxide glasses at room temperature, it gave a median 0.8 of the measured value, and 0.65 to 1.1 for eight in ten. About a quarter of those were measured as diffusivities, which we multiplied by our own heat capacities. For 19 oxide and nitride films the median was 0.8 too, but that range was 0.5 to 1.6, and it predicted the changes between one laboratory's films no better than assuming none. In–Zn and In–Ga–Zn oxides read 0.45 to 0.75, and no oxide of Hf or Zr could be checked. Other temperatures are nearly unchecked, and the cold values can be much lower still, as Si₃N₄'s was at 100 K.", "numerical_tests": "In tests on three to fourteen oxide cells each, other k-points, a higher cutoff or HSE06 moved the value at 300 K by under 2%. Twice the atoms moved Al₂O₃'s by 2%, and SiO₂'s by −1 ± 8%. VASP's force constants, with our own sum, agreed within 3% in two cells.", "at_300_k_w_per_m_k": 0.902, "its_standard_error_over_the_cells": 0.03, "by_cell_at_300_k_w_per_m_k": {"1": 0.814, "2": 0.962, "3": 0.799, "4": 0.916, "5": 0.972, "6": 0.952}, "thermal_diffusivity_at_300_k_mm2_per_s": 0.526, "by_temperature_w_per_m_k": {"100 K": 0.45, "150 K": 0.623, "200 K": 0.746, "250 K": 0.835, "300 K": 0.902, "400 K": 0.996, "500 K": 1.05, "600 K": 1.09}}, "minimum_thermal_conductivity": {"method": "Cahill and Pohl's formula, for comparison, with the speeds of sound from Voigt's averages of VASP's r²SCAN+rVV10 elastic constants. For those a learned potential proposed how the ions follow a strain.", "known_error": "For about 75 oxides and nitrides, the value at 300 K was a median 1.0 times the measured one, and 0.7 to 1.6 for eight in ten. Such cells' Young's moduli average about a fifth under the measured ones, so the speeds are probably a tenth low.", "longitudinal_and_transverse_speeds_km_per_s": [5.42, 3.29], "at_300_k_w_per_m_k": 1.0, "at_high_temperature_w_per_m_k": 1.1}, "thermodynamics": {"method": "Our harmonic sums over the same r²SCAN+rVV10 modes of our DFT code, at constant volume.", "known_error": "They weren't checked against measurements. They leave out anharmonicity, expansion, the glass transition and the configurational entropy.", "heat_capacity_j_per_g_k": {"100 K": 0.264, "150 K": 0.406, "200 K": 0.526, "250 K": 0.628, "300 K": 0.715, "400 K": 0.848, "500 K": 0.94, "600 K": 1.0}, "vibrational_entropy_at_300_k_j_per_k_and_mole_of_atoms": 14.6, "zero_point_energy_mev_per_atom": 104.0}, "vibrations": {"method": "Our sums over the same harmonic r²SCAN+rVV10 modes and Allen–Feldman diffusivities of our DFT code, with the cells pooled. A participation ratio is 1 where all atoms share a mode's energy equally.", "known_error": "They weren't checked against measurements. In four cells of various glasses, VASP's wavenumbers agreed within about 5 cm⁻¹ (root mean square). So small a cell describes the lowest band poorly, and overstates a localised mode's participation ratio.", "columns": ["per cent of the modes", "their mean diffusivity in mm²/s", "per cent of the conductivity at 300 K", "their mean participation ratio at Γ", "per cent of the infrared intensity at Γ, by the Born charges of every cell"], "by_wavenumber_per_cm": {"0 to 100": [7.1, 0.836, 18.8, 0.32, 0.2], "100 to 200": [11.7, 0.753, 26.9, 0.46, 0.4], "200 to 300": [11.1, 0.627, 19.9, 0.48, 0.8], "300 to 400": [12.5, 0.466, 14.8, 0.48, 3.5], "400 to 500": [11.8, 0.328, 8.7, 0.45, 9.8], "500 to 600": [5.5, 0.28, 2.9, 0.37, 2.6], "600 to 700": [5.3, 0.356, 2.8, 0.33, 2.9], "700 to 800": [5.9, 0.328, 2.3, 0.31, 3.4], "800 to 900": [6.6, 0.166, 1.1, 0.24, 6.1], "900 to 1000": [4.0, 0.068, 0.2, 0.1, 13.1], "1000 to 1100": [8.3, 0.167, 0.7, 0.19, 37.0], "1100 to 1200": [6.7, 0.253, 0.7, 0.21, 11.7], "1200 to 1300": [2.4, 0.195, 0.1, 0.08, 3.6], "1300 to 1400": [0.6, 0.085, 0.0, 0.04, 2.3], "1400 to 1500": [0.4, 0.074, 0.0, 0.03, 1.8], "1500 to 1600": [0.1, 0.1, 0.0, 0.02, 0.4], "2000 to 2100": [0.1, 0.016, 0.0, 0.02, 0.3]}}, "dielectric_response": {"method": "Perturbation theory in r²SCAN+rVV10 by our DFT code, on a shifted 2×2×2 mesh, with the ions' part from the harmonic modes at Γ. One soft mode can dominate that part in a cell, so these are medians over every cell.", "known_error": "These weren't themselves checked against measurements. In 356 oxide cells both constants were a median 2% above those of a method in VASP, whose static constant erred by about 25% against measured oxides. That one was 1.6 to 1.8 times too high for five of nine films with much La or Zr, and only 0.4 to 0.6 of the four highest measured constants, those of Nb₂O₅, SrTa₂O₆, LaLuO₃ and a bismuth borate.", "electronic_dielectric_constant": 2.24, "static_dielectric_constant": 4.45, "mean_born_charges_e": {"B": 2.18, "O": -1.62, "Si": 3.23, "Zn": 1.85}}, "notes_on_the_results": {"caution": ["In these cells, as last relaxed in r²SCAN+rVV10 by our DFT code, boron has only two neighbours within 2 Å at 1 of 14 sites. The learned potential's fast quench often leaves such atoms, which a real glass needn't have. In r²SCAN+rVV10, cells with them typically have a harmonic mode at 1,800 to 2,100 cm⁻¹, which cells without them lack."]}, "run_times": ["r²SCAN+rVV10 relaxation, perturbation theory with a field and Allen–Feldman sums in our DFT code, 6 runs (99 to 101 atoms): 413 to 559 s each on 16 vCPUs (AMD EPYC)."]}